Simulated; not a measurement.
{"formula": "Ag8InAl2", "space_group": "P-1", "property": "plasma frequency and Fermi velocity", "method": {"name": "r²SCAN", "program": "The DFT code and BoltzTraP2 26.3.1", "known_error": "In our tests on 28 metals, its plasma frequencies missed the measured ones by 13% in the median and were mostly too high, most of all in the magnets Fe and FeSn, at 1.7 and 2.6 times the measured."}, "notes": ["BoltzTraP2 interpolated the bands from 4484 irreducible k-points. The sums over the Fermi surface are at 300 K, without spin–orbit coupling. The plasma frequency is Drude's, unscreened. All electrons are taken to have one mean free path λ, which isn't calculated. Correlations that make electrons heavier are left out."], "values": {"plasma_frequency_eV": 6.07, "rms_fermi_velocity_1e5_m_per_s": 10.1, "resistivity_times_mean_free_path_1e-16_ohm_m2": 14.3, "lowest_plasma_frequency_eV": 5.61, "highest_plasma_frequency_eV": 6.36, "resistivity_times_mean_free_path_along_best_axis_1e-16_ohm_m2": 13.2, "resistivity_times_mean_free_path_along_worst_axis_1e-16_ohm_m2": 16.1}, "structure": {"cell": {"a": 4.863, "b": 5.911, "c": 7.618, "alpha": 108.61, "beta": 105.13, "gamma": 96.34}, "sites": [["Ag", "2i", 0.1885, 0.9407, 0.374], ["Ag", "2i", 0.1983, 0.4511, 0.3564], ["Ag", "2i", 0.2766, 0.6264, 0.0166], ["Ag", "2i", 0.3632, 0.8624, 0.7439], ["In", "1a", 0, 0, 0], ["Al", "2i", 0.3101, 0.3461, 0.6817]], "relaxed_in": "r²SCAN", "starting_structure": "a calculated one from the Alexandria database"}, "ground_state": {"method": "r²SCAN", "program": "dft", "energy_above_hull_meV_per_atom": 56, "magnetic_order": "none"}, "notes_on_the_results": {"notes": ["The plasma frequency is 6.36 eV at 10° from [1−10], 6.21 at 19° from [110] and 5.61 at 10° from the normal to the ab plane, with a root mean square of 6.07. On their own k-mesh, these sums have 0.25 states per eV and atom at the Fermi level.", "The resistivity times λ is 13.2 × 10⁻¹⁶ Ω m² at 10° from [110], 13.7 at 2° from [1−10] and 16.1 at 3° from the normal to the ab plane, with a harmonic mean of 14.3."]}, "run_times": {"this_property": ["r²SCAN single point with band energies, 13 runs (11 atoms, 240 k-points): from 18 s (bands at 747 k-points) to 76 s (bands at 842 k-points) on 16 vCPUs, summing to 6.1 min.", "BoltzTraP2, band interpolation and Boltzmann transport, 3 runs (11 atoms, 6 bands): from 14 s (212 irreducible k-points) to 20 s (1,684 irreducible k-points) on 4 vCPUs (AMD EPYC), summing to 48 s.", "BoltzTraP2, band interpolation and Boltzmann transport (11 atoms, 6 bands, 4,484 irreducible k-points): 50 s on 32 vCPUs (Intel Xeon).", "Together these used 2.1 vCPU-hours."]}}